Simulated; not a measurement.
{"formula": "CaRuRhP2", "space_group": "I-4m2", "property": "electric field gradients and quadrupole couplings", "method": {"name": "r²SCAN", "program": "dft", "known_error": "In our tests on 74 crystals, 83 quadrupole couplings of various elements lay typically 10% from the measured ones, and within 25% four times in five, though small ones can be far off."}, "notes": ["The gradients are for atoms at rest. Vzz is the tensor's principal value of largest size. A coupling is the size of eQVzz/h, for the isotope's tabulated quadrupole moment Q (Stone, IAEA, INDC(NDS)-0833, 2021)."], "caution": "Some of these results are doubtful; see the notes after them.", "structure": {"cell": {"a": 4.003, "c": 9.844}, "sites": [["Ca", "2a", 0, 0, 0], ["Ru", "2c", 0, 0.5, 0.25], ["Rh", "2d", 0, 0.5, 0.75], ["P", "4e", 0, 0, 0.3755]], "relaxed_in": "r²SCAN", "starting_structure": "a calculated one from the Open Quantum Materials Database"}, "values": {"sites": {"Ca": {"Vzz_1e21_V_per_m2": -1.17, "asymmetry": 0.0, "Vzz_axis": "along c", "isotope": "43Ca", "quadrupole_coupling_size_MHz": 1.15, "highest_NQR_line_MHz": 0.247}, "Ru": {"Vzz_1e21_V_per_m2": -2.3, "asymmetry": 0.0, "isotope": "101Ru", "quadrupole_coupling_size_MHz": 25.6, "highest_NQR_line_MHz": 7.67}, "Rh": {"Vzz_1e21_V_per_m2": -1.3, "asymmetry": 0.0}, "P": {"Vzz_1e21_V_per_m2": 3.77, "asymmetry": 0.43}}}, "ground_state": {"method": "r²SCAN", "program": "dft", "energy_above_hull_meV_per_atom": 19, "magnetic_order": "none"}, "notes_on_the_results": {"notes": ["At Ru, Rh and P, a coarser mesh of k-points may change the gradient by up to a quarter, or by 0.04 × 10²¹ V/m² where it is small."]}, "run_times": {"this_property": ["r²SCAN single point with electric field gradients, 2 runs (5 atoms): 21 s (2,304 k-points) and 37 s (4,800 k-points) on 4 vCPUs (AMD EPYC)."]}}